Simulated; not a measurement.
{"formula": "LaYZn2As2O2", "space_group": "P4mm", "property": "point defect", "of": {"defect": "Zr on La's site"}, "method": {"name": "HSE06 supercell at one k-point, with the atoms held where r²SCAN left them after a search in PBEsol, and corrected for its size", "program": "VASP 6.6.1, with our DFT code for the band gap and the permittivities, and pydefect 0.10.1 for the correction"}, "notes": ["Charges from +1 to −1 were calculated, in a supercell of 64 atoms whose images lie 11.4 Å apart. There, at one mean-value k-point, away from Γ, VASP relaxed seven defect structures with PBEsol, and then, with r²SCAN, the best at each charge that the defect held. A relaxation stops, often at its first step in the second functional, once it is predicted to gain under 4 meV more in the first or 8 meV in the second, and that gain is counted. One that runs out of steps may have up to 50 meV left. The size correction (after Kumagai and Oba) uses a static permittivity of 19 to 28 by axis.", "Only the nearest neighbours are listed, so longer bonds may be left out.", "The remaining notes are on the crystal's structure and ground state.", "The gap in r²SCAN is typically 20 to 30% too narrow, by our tests."], "caution": "Some of these results are doubtful; see the notes after them.", "structure": {"cell": {"a": 4.014, "c": 9.005}, "sites": [["La", "1a", 0, 0, 0], ["Y", "1b", 0.5, 0.5, 0.2555], ["Zn", "2c", 0.5, 0, 0.6294], ["As", "1a", 0, 0, 0.456], ["As", "1b", 0.5, 0.5, 0.8042], ["O", "2c", 0.5, 0, 0.1415]], "relaxed_in": "r²SCAN", "starting_structure": "a calculated one from the Open Quantum Materials Database"}, "values": {"host_band_gap_eV": 1.57, "stable_charges": [1, 0], "transition_levels": [{"charges": "+1/0", "above_valence_band_eV": 1.37, "below_conduction_band_eV": 0.2}]}, "ground_state": {"method": "r²SCAN", "program": "our DFT code", "energy_above_hull_meV_per_atom": 10, "magnetic_order": "none"}, "notes_on_the_results": {"notes": ["VASP then ran HSE06 on two of the defect's structures and on the perfect cell, with the atoms held. Those are the states that were stable in r²SCAN or might become so, with any other spin that lay lowest in PBEsol but that neither of the two could hold, and the hybrid hasn't tested any other charge. The valence-band top is the perfect cell's highest level, moved by r²SCAN's step from its k-point to the true top, and the gap of 1.6 eV is HSE06's by our DFT code.", "As the Fermi level rises through the gap, the defect's charge goes from +1 to 0. (+1/0) lies 1.37 eV above the valence-band top and 0.20 eV below the conduction-band bottom. No negative state was found to be stable in the gap.", "Counting from the valence-band top, the study from r²SCAN's energies, in the same gap, has (+1/0) at 1.55 eV.", "At a charge of +1, it has 4 O at 2.06 Å and 3 As at 3.48 to 3.53 Å, where La had 4 O at 2.38 Å and 4 As at 3.34 Å (of which 1 As is now 3.55 Å away), and lies 0.4 Å off the site. At a charge of 0, with one unpaired electron and 76% of the atoms' spin on one Zr, it has 4 O at 2.08 Å, where La had 4 O at 2.38 Å and 4 As at 3.34 Å (of which 4 As are now 3.61 to 3.65 Å away), and lies 0.5 Å off the site.", "Where Zr has a partly filled d or f shell, its levels are less sure, since its structures and spins come from semilocal functionals, and a hybrid too can misplace such a shell. At a charge of −1 the extra electrons spread widely from each of the search's usual starting structures that settled in PBEsol, whose conduction band lies too low. So two distorted starting structures were relaxed again at a k-point where that band lies 0.29 eV higher. None gave a settled structure with those electrons localised in the gap. A DX centre isn't ruled out."], "on_the_method": {"known_error": "Twenty donors' levels were 0.13 eV from measured ones on average, but the eight deeper than 0.1 eV were 0.3 off and the worst 1.2."}}, "run_times": {"this_property": ["Our DFT code, r²SCAN single point (8 atoms, 64 k-points): 22 s on 4 vCPUs (Intel Xeon).", "Our DFT code, HSE06 single point with band energies (8 atoms, 147 k-points, bands at 1 k-point): 1.8 min on 16 vCPUs (Intel Xeon).", "Our DFT code, r²SCAN single point with band energies (8 atoms, 128 k-points, bands at 4 k-points): 14 s on 4 vCPUs (Intel Xeon).", "Our DFT code, r²SCAN DFPT Γ-point phonons, permittivity and Born charges with their ground state (8 atoms, 144 k-points, 486-point k-mesh for the density and further k-points of its own for the field's response): 90 s on 16 vCPUs (Intel Xeon).", "pydefect, finite-size charge corrections, 8 runs: 1 to 3 s each on 4 vCPUs, summing to 20 s.", "Its runs, timed or not, include those on the perfect crystal, and the semilocal search for the defect's structures."]}}